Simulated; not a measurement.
{"formula": "Li3FeV(PO4)2(OH)2", "space_group": "P1", "property": "effective masses", "method": {"name": "r²SCAN+U without spin–orbit coupling or phonons, as the bare bands' conductivity masses, averaged over each edge's carriers at 300 K", "program": "The DFT code and BoltzTraP2 26.3.1"}, "notes": ["A carrier's mass is the harmonic mean over directions.", "The distance to the next band is the least at one k-point, among the states within 0.1 eV of the edge.", "The moments are held in their order, which a real crystal may have lost at 300 K. Another order, even of nearly the same energy, can halve or double a heavy mass.", "Values are capped at 50 mₑ. A heavier mass is only rough, and the interpolation's noise can make it far too light.", "These masses can depend strongly on the U, and with the same U two codes differed by a quarter in one of our tests. Real carriers in such a crystal may hop as small polarons, which are left out.", "The remaining notes are on the crystal's structure and ground state.", "In our tests on oxides, the gap in r²SCAN with a U missed measured ones by 0.5 eV on average, and was about as often too wide as too narrow.", "r²SCAN+U can choose the wrong magnetic order, or give one to a crystal that really has none."], "caution": "Some of these results are doubtful; see the notes after them.", "values": {"electron_mass_mₑ": 33, "electron_masses_by_direction_mₑ": {"along c": 11, "at 7° from [1−10]": "over 50", "at 28° from [110]": "over 50"}, "electron_density_of_states_mass_mₑ": 20, "effective_density_of_conduction_states_at_300_K_per_cm3": 2.2e+21, "distance_to_the_next_conduction_band_of_its_spin_eV": 1.2, "hole_mass_mₑ": 33, "hole_masses_by_direction_mₑ": {"at 6° from c": 13, "at 28° from [111]": "over 50", "at 3° from [1−10]": "over 50"}, "hole_density_of_states_mass_mₑ": 16, "effective_density_of_valence_states_at_300_K_per_cm3": 1.6e+21, "distance_to_the_next_valence_band_of_its_spin_eV": 0.52}, "structure": {"cell": {"a": 5.183, "b": 5.38, "c": 7.464, "alpha": 106.89, "beta": 109.01, "gamma": 95.69}, "sites": [["Li", "1a", 0, 0, 0], ["Li", "1a", 0.2231, 0.2331, 0.8169], ["Li", "1a", 0.5335, 0.8109, 0.5297], ["Fe", "1a", 0.7374, 0.3953, 0.669], ["V", "1a", 0.7358, 0.3924, 0.1778], ["H", "1a", 0.0757, 0.4777, 0.0415], ["H", "1a", 0.3858, 0.3504, 0.3309], ["P", "1a", 0.059, 0.012, 0.431], ["P", "1a", 0.4143, 0.7538, 0.8963], ["O", "1a", -0.0029, 0.1571, 0.2746], ["O", "1a", 0.0519, 0.7204, 0.3248], ["O", "1a", 0.1283, 0.6225, 0.734], ["O", "1a", 0.3564, 0.1309, 0.5927], ["O", "1a", 0.4049, 0.0445, 0.0081], ["O", "1a", 0.4733, 0.5868, 0.0378], ["O", "1a", 0.5757, 0.4543, 0.3859], ["O", "1a", 0.6459, 0.7586, 0.8088], ["O", "1a", 0.8574, 0.0463, 0.544], ["O", "1a", 0.9115, 0.3343, 0.9642]], "relaxed_in": "r²SCAN+U (U = 2.5 eV on Fe and 1 eV on V)", "starting_structure": "a calculated one from the Alexandria database"}, "ground_state": {"method": "r²SCAN+U", "program": "dft", "energy_above_hull_meV_per_atom": 38, "magnetic_order": "antiferromagnetic"}, "notes_on_the_results": {"notes": ["Electrons: 11.4 mₑ along c, 660 at 7° from [1−10] and 3600 at 28° from [110], with a harmonic mean of 33.4. Their density-of-states mass, with all bands and valleys, is 19.8 mₑ. At the edge's own wavevector, the next band of its spin lies 1.32 eV higher. Among the states within 0.1 eV of the edge, that vertical distance falls to about 1.20 eV.", "Holes: 13.3 mₑ at 6° from c, 72 at 28° from [111] and 1500 at 3° from [1−10], with a harmonic mean of 33.4. Their density-of-states mass, with all bands and valleys, is 16.1 mₑ. At the edge's own wavevector, the next band of its spin lies 0.63 eV lower. Among the states within 0.1 eV of the edge, that vertical distance falls to about 0.52 eV.", "The gap of these bands, 1.28 eV, is well under HSE06's, 2.18, but HSE06 can overstate the gaps of such compounds, so either may be the nearer.", "The magnetic cell is twice as large as the crystal's primitive cell. That folds the bands, so the next band can be the same one, brought from another wavevector."], "on_the_method": {"known_error": "We have no test on magnets or on bands as narrow as its electrons' and holes', whose masses depend strongly on the functional and the U, and whose real carriers often hop as small polarons."}}, "run_times": {"this_property": ["r²SCAN+U single point with band energies, 4 runs (38 atoms, 120 k-points, spin-polarised): from 97 s (bands at 40 k-points) to 4.5 min (bands at 320 k-points) on 16 vCPUs (Intel Xeon), summing to 12 min.", "BoltzTraP2, band interpolation and Boltzmann transport (38 atoms, 4 bands, 85 irreducible k-points): 3 s on 4 vCPUs (Intel Xeon).", "Together these used 3.3 vCPU-hours."]}}